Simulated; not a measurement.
{"formula": "ZnNiCr4S8", "space_group": "F-43m", "property": "orbital make-up of the electronic states", "method": {"name": "r²SCAN, with Löwdin's projections of the states", "program": "our DFT code", "known_error": "In our tests on 61 crystals, our DFT code and VASP agreed within 0.05 eV on a centre and 1 point on a share nine times in ten, but another choice of orbitals often changes a share by 10 to 60% of itself, and typically moves a centre by 0.1 eV, or by 0.3 for an early metal's d and 0.7 for a metal's p."}, "notes": ["Our DFT code projects the states on free atoms' orbitals, made orthogonal by Löwdin's method, and our own script averages over energy, so counts and shares are approximate.", "A shell's centre is the mean energy of the middle 80% of its filled states, over all its element's atoms, and its marks are the means around their 10% and 90% points. Its count includes its share of the bonds, so a formally empty shell has one too.", "In our tests against measurement (in arXiv:1505.05245 and arXiv:2007.11150), r²SCAN put the d states of Zn and Cd 1.6 to 3.2 eV too high.", "The shares of the highest filled and the lowest empty state are means over any states that are degenerate with them. Those within 0.3 eV can differ, since a flatter band nearby can outweigh that state.", "The rest of the states lies in shells that aren't named, such as most elements' outer s, or in no orbital, as between the atoms. Most metals' empty p shells aren't projected on, so their neighbours' counts and shares take in part of that weight.", "The remaining notes are on the crystal's structure and ground state.", "r²SCAN's large moments can open a gap in a chalcogenide or pnictide of Fe, Co or Ni that is really a metal, as FeSe is, though a real gap may also be over twice as wide.", "r²SCAN can choose the wrong magnetic order, or give one to a crystal that really has none."], "caution": "The crystal's structure or ground state is in some doubt; see the notes after the results.", "structure": {"cell": {"a": 9.935}, "sites": [["Zn", "4a", 0, 0, 0], ["Ni", "4c", 0.25, 0.25, 0.25], ["Cr", "16e", 0.6243, 0.6243, 0.6243], ["S", "16e", 0.3824, 0.3824, 0.3824], ["S", "16e", 0.8654, 0.8654, 0.8654]], "relaxed_in": "r²SCAN", "starting_structure": "a calculated one, made by putting other elements into a structure from the Materials Project or the Crystallography Open Database and relaxing it with the learned potential PET-OMat"}, "values": {"filled_shells": {"Zn 3d": {"electrons_per_atom": 10.0, "centre_eV": -7.07, "lower_mark_eV": -7.3, "upper_mark_eV": -6.2}, "Ni 3d": {"electrons_per_atom": 8.5, "centre_eV": -2.71, "lower_mark_eV": -4.7, "upper_mark_eV": -1.1}, "Cr 3d": {"electrons_per_atom": 4.7, "centre_eV": -2.44, "lower_mark_eV": -5.7, "upper_mark_eV": -1.0}, "S 3p": {"electrons_per_atom": 4.8, "centre_eV": -3.4, "lower_mark_eV": -5.6, "upper_mark_eV": -1.3}}, "shares_within_0.3_eV_of_the_valence_band_top_percent": {"S 3p": 51, "Cr 3d": 22, "Ni 3d": 22, "the rest": 4}, "shares_within_0.3_eV_of_the_conduction_band_bottom_percent": {"Ni 3d": 54, "S 3p": 22, "Cr 3d": 16, "the rest": 8}, "shares_of_the_highest_filled_state_percent": {"S 3p": 69, "Ni 3d": 24, "Cr 3d": 3, "Zn 3d": 1, "the rest": 4}, "shares_of_the_lowest_empty_state_percent": {"Ni 3d": 49, "Cr 3d": 24, "S 3p": 18, "the rest": 10}, "other_spins_edge_below_the_valence_band_top_eV": 0.26, "other_spins_edge_above_the_conduction_band_bottom_eV": 0.38, "top_and_bottom_have_opposite_spins": false}, "ground_state": {"method": "r²SCAN", "program": "our DFT code", "energy_above_hull_meV_per_atom": 3, "magnetic_order": "ferrimagnetic"}, "notes_on_the_results": {"notes": ["Energies are from the valence-band top, and states are counted down to −12 eV, or −17 for Zn 3d, Cr 3d and S 3p. A shell may have gaps between its marks, so its centre is a mean and needn't be a level. Weight in a distant band can pull a mark far out, and the centre too.", "The remaining notes are on the crystal's structure and ground state.", "A distortion to a lower symmetry strains the crystal by up to 1.3% and shifts atoms by up to 0.05 Å, which is averaged out in the structure that is given."]}, "run_times": {"this_property": ["Our DFT code, r²SCAN single point with density of states (28 atoms, 5×5×5 k-mesh, 10×10×10 k-mesh for the density of states, spin-polarised): 4.9 min on 16 vCPUs (AMD EPYC)."]}}